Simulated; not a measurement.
{"formula": "Fe3Si", "space_group": "Fm-3m", "property": "Bader charges", "method": {"name": "r²SCAN, with Bader's analysis of the density", "program": "our DFT code", "known_error": "In our tests on over 100 crystals, our DFT code's and VASP's mean charges of an element differed by 0.01 e in the median, and by about 0.3 e at most, in perchlorates, where our DFT code's match a calculation with all the electrons."}, "notes": ["Sites are numbered by element in the order of the structure's list, and are given only where an element's atoms differ by 0.05 e or more.", "A Bader charge is not an oxidation state: in a salt it's usually smaller, and in an alloy it also counts how the atoms share the space.", "Our own script averages the atoms' charges, and gives any maximum of the density on a bond between two like atoms of a non-metal or metalloid to those atoms.", "Electrons between the atoms, as in an electride, count as an atom's unless the density has a maximum there.", "The remaining notes are on the crystal's structure and ground state.", "A real form can lie above another if it is made at high pressure or temperature. DFT can also misrank two forms, as r²SCAN puts rutile above anatase, and hcp Co above bcc.", "r²SCAN puts the magnetic metals Cr, Fe and Co too low in energy beside many of their compounds, so one that has been made can seem unstable, most of all where that element is among its competing phases.", "r²SCAN can give a metal moments that are too large, or that the real one lacks, and can choose the wrong order."], "structure": {"cell": {"a": 5.621}, "sites": [["Fe", "4a", 0, 0, 0], ["Fe", "8c", 0.25, 0.25, 0.25], ["Si", "4b", 0.5, 0.5, 0.5]], "relaxed_in": "r²SCAN", "starting_structure": "a calculated one from the Open Quantum Materials Database"}, "values": {"mean_charges_e": {"Fe": 0.05, "Si": -0.14}, "charges_of_unlike_sites_e": {"Fe1": 0.22, "Fe2": -0.04}, "mean_basin_volumes_Å3": {"Fe": 10.6, "Si": 12.5}}, "ground_state": {"method": "r²SCAN", "program": "our DFT code", "energy_above_hull_meV_per_atom": 15, "magnetic_order": "ferromagnetic"}, "notes_on_the_results": {"notes": ["The remaining notes are on the crystal's structure and ground state.", "The crystal's relaxation began in space group I4/mmm with 4 atoms in the primitive cell, and ended within 0.03 Å of the higher symmetry of space group Fm-3m.", "The crystal lies 15 meV per atom above another structure of this formula, one from our own calculations in space group Pm-3n."]}, "run_times": {"this_property": ["Our DFT code, r²SCAN single point with Bader charges (4 atoms, 17×17×17 k-mesh, spin-polarised): 2.8 min on 4 vCPUs (Intel Xeon)."]}}